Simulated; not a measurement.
{"formula": "Ni3Zn2Al", "space_group": "P-3m1", "property": "electric field gradients and quadrupole couplings", "method": {"name": "r²SCAN", "program": "our DFT code", "known_error": "In our tests on 74 crystals, 83 quadrupole couplings of various elements lay typically 10% from the measured ones, and within 25% four times in five, though small ones can be far off."}, "notes": ["The gradients are for atoms at rest. Vzz is the tensor's principal value of largest size. A coupling is the size of eQVzz/h, for the isotope's tabulated quadrupole moment Q (Stone, IAEA, INDC(NDS)-0833, 2021). A site's number counts its element's sites in the structure's order."], "caution": "Some of these results are doubtful; see the notes after them.", "values": {"sites": {"Ni1": {"Vzz_1e21_V_per_m2": 1.32, "asymmetry": 0.0, "isotope": "61Ni", "quadrupole_coupling_size_MHz": 5.16, "highest_NQR_line_MHz": 2.58}, "Ni2": {"Vzz_1e21_V_per_m2": -0.69, "asymmetry": 0.0, "isotope": "61Ni", "quadrupole_coupling_size_MHz": 2.71, "highest_NQR_line_MHz": 1.35}, "Zn": {"Vzz_1e21_V_per_m2": -0.2, "asymmetry": 0.0, "isotope": "67Zn", "quadrupole_coupling_size_MHz": 0.585, "highest_NQR_line_MHz": 0.175}, "Al": {"Vzz_1e21_V_per_m2": 0.21, "asymmetry": 0.0, "Vzz_axis": "along c (towards a neighbouring Ni)", "isotope": "27Al", "quadrupole_coupling_size_MHz": 0.731, "highest_NQR_line_MHz": 0.219}}}, "structure": {"cell": {"a": 4.035, "c": 4.947}, "sites": [["Ni", "1a", 0, 0, 0], ["Ni", "2d", "1/3", "2/3", 0.3385], ["Zn", "2d", "1/3", "2/3", 0.8371], ["Al", "1b", 0, 0, 0.5]], "relaxed_in": "r²SCAN", "starting_structure": "a calculated one from the Alexandria database"}, "ground_state": {"method": "r²SCAN", "program": "our DFT code", "energy_above_hull_meV_per_atom": 11, "magnetic_order": "none"}, "notes_on_the_results": {"notes": ["By Löwdin's projections, Al's p orbital along the axis of Vzz holds 0.99 electrons, and the two across it 0.99 each on average. These counts move charge from anions to cations, so they compare only between sites with like neighbours, and to about 0.03 electron. In our tests an imbalance of under 0.2 electron followed the gradient poorly.", "The gradient at Ni1 and Ni2 is less sure than the known error says. In our repeats of gradients over 0.3 × 10²¹ V/m² that passed our other checks, our DFT code's and VASP's sizes differed by over a quarter at 17 of 48 sites of Ni and 12 of 44 of Ir, against 4% of all others.", "At Ni1, Ni2 and Zn, a coarser mesh of k-points may change the gradient by up to a quarter, or by 0.04 × 10²¹ V/m² where it is small.", "The remaining notes are on the crystal's structure and ground state.", "Another structure of this formula, one from Alexandria in space group P4/mmm, lies 8 meV per atom below the crystal."]}, "run_times": {"this_property": ["Our DFT code, r²SCAN single point with electric field gradients (6 atoms, 6,174 k-points): 11 s on 16 vCPUs (AMD EPYC).", "Our DFT code, r²SCAN single point with electric field gradients (6 atoms, 3,159 k-points): 30 s on 4 vCPUs (AMD EPYC).", "Our DFT code, r²SCAN single point (6 atoms, 1,152 k-points): 20 s on 4 vCPUs (AMD EPYC).", "Together these used 6.3 vCPU-minutes."]}}